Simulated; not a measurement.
{"fragment": "CH3CH2CH2CH2", "formula": "C4H9", "face": "NbSi₂(10-12)", "about": "Part of a network of reactions for the thermal atomic layer deposition of NbSi2 on itself. The slab was cut from the crystal at rev-vdW-DF2's lattice (a = 4.810, c = 6.607 Å), and is 7.6 Å thick, with its lowest 52% of atoms held and Si outermost. In rev-vdW-DF2 it had the lowest surface energy, by only 1 to 3%, of 24 endings of 6 low-index faces that aren't polar, each in its smallest cell, at chemical potentials midway between those of the film's equilibria with its two neighbouring solids. In rev-vdW-DF2's tests of this slab with Cl, CO and an adatom, a finer k-mesh than the energies' moved an energy of adsorption by up to 0.006 eV (0.5%), a wider cell (where the site was the same) by 0.01 eV (1.0%), and more held layers by 0.03 eV (2.5%), where the percentages are of those energies' mean size.", "method": "Plane-wave PAW DFT. rev-vdW-DF2 made the structures and vibrations, from starts that learned potentials proposed, and r²SCAN+rVV10, optB88-vdW and RPBE are single points on those structures. optB88-vdW is close kin to rev-vdW-DF2, so their agreement shows little, and RPBE has no dispersion, so it binds large fragments too weakly. A star marks what is adsorbed. Each fragment is alone in its cell on a clean face, where a film that grows is crowded and rough. Energies are electronic, with no zero-point energy unless they say so. The slab is Nb27Si60, with its lowest 45 atoms held, in a cell of 1.53 nm² by 25 Å, with a dipole correction. Its k-mesh is 2×2 shifted for structures and 3×3 shifted for energies, which are extrapolated from a Gaussian smearing of 0.2 eV. Each energy had a search for lower electronic states. rev-vdW-DF2's also tested for a magnet, and the other methods have spin only where it found one. Free molecules and solids were relaxed in rev-vdW-DF2 too, in cells and meshes of their own, and each method has one cutoff for them and the slab. Atoms count as bonded within 1.22 times the sum of their covalent radii plus 0.1 Å, and hollows of different stacking aren't told apart. Wavenumbers are with the slab held still, so by the reduced mass the stretch of a bond to one of its atoms is too low, by up to about half where that atom is much the lighter.", "search": "The learned potential PET-MAD relaxed 112 starts, which were made by docking it at random sites. It then tried 64 changes to the lowest. Another learned potential relaxed 144 more starts. DFT relaxed 5 of the proposed structures.", "known_errors": ["Against 9 binding energies of H, O and small molecules on Ru, Rh and Ir, derived from measurements, the mean absolute error was 0.33 eV (29% of the mean size) in rev-vdW-DF2, 0.49 (43%) in r²SCAN+rVV10, 0.33 (29%) in optB88-vdW and 0.29 (25%) in RPBE. In rev-vdW-DF2, all of them were too strong. RPBE's error is mostly that of NH₃ and two alkanes, which it binds too weakly or not at all. In rev-vdW-DF2, 7 differences between them of over 0.2 eV (0.61 on average) were 25% off, and 100% had the right sign. So rev-vdW-DF2 missed our pass mark (0.2 eV and 25%, with differences under 50% off and 85% right in sign). Trends between faces are barely tested. No measured case had a halogen, a precursor or a large ligand, or was on Mo or a compound.", "A random 75 early fragments were searched again, about three times as hard and from another seed. In rev-vdW-DF2 that found a state over 0.1 eV lower (3% of a mean formation energy) in 6 of them, by at most 0.8 eV. The larger ones among them had had about 50 to 65 starts on PET-MAD, where later ones have 112."], "first_starts_that_became_something_else_on_PET-MAD": {"CH3CH2CHCH2* + H*": 2}, "formation_energy_eV": {"reaction": "4 CH4(g) → CH3CH2CH2CH2* + 3.5 H2(g)", "rev-vdW-DF2": 1.66, "r²SCAN+rVV10": 1.84, "optB88-vdW": 1.65, "RPBE": 2.81, "range": "1.16 eV, 58% of their mean size (0.19 eV without RPBE)", "signs": "agree"}, "in_rev-vdW-DF2": {"bonded": "C to 1 Nb and 1 Si; H to 1 Nb", "bonds_to_the_slab_Å": {"C1–Si(s)": [1.93], "C1–Nb(s)": [2.69], "H2–Nb(s)": [2.14]}, "own_bonds_Å": {"C1–C4": 1.54, "C4–C7": 1.53, "C7–C10": 1.53}, "bader_charge_e": -0.65, "bader_charges_e": {"C1": -0.7, "C4": 0.05, "C7": 0.06, "C10": 0.03}, "work_function_eV": {"clean": 4.98, "with_it": 4.57}, "d_band_centre_of_the_bonded_atoms_when_clean_eV": 0.64, "largest_move_of_a_slab_atom_Å": 0.11, "wavenumbers_cm-1": "10 29 92 120 166 218 244 267 382 572 629 724 839 870 968 1002 1035 1069 1157 1186 1241 1277 1293 1334 1364 1400 1418 1438 1449 1456 2527 2906 2915 2936 2939 2947 2960 2999 3014", "poses_and_their_eV_above_it_on_the_structures_mesh": [["C to 1 Nb and 1 Si; H to 1 Nb", 0.0], ["C to 1 Si; H to 1 Nb", 0.08], ["C to 1 Si", 0.1]], "structure_Å": "C1 0.00 0.00 1.50; H2 0.95 0.61 1.36; H3 -0.66 0.75 1.97; C4 0.36 -1.14 2.47; H5 -0.57 -1.56 2.89; H6 0.85 -1.96 1.92; C7 1.27 -0.69 3.61; H8 2.19 -0.23 3.18; H9 0.78 0.11 4.19; C10 1.66 -1.84 4.53; H11 2.32 -1.50 5.34; H12 2.19 -2.63 3.97; H13 0.77 -2.30 4.99; Nb(s) 1.41 0.53 -0.73; Si(s) -0.96 -0.69 -0.02"}, "run_times": ["a search for a fragment's poses with the learned potential PET-MAD (100 atoms): 814 s on 16 vCPUs (Intel Xeon).", "relaxations with a learned potential, and not DFT (100 atoms): 30 s on one shared H100.", "rev-vdW-DF2 relaxation of a slab, 6 runs (87 to 100 atoms): 33 to 286 s each on 16 vCPUs (AMD EPYC).", "rev-vdW-DF2 single point on a slab, with a search for lower electronic states, 4 runs (87 to 100 atoms): 16 to 416 s each on 16 vCPUs (AMD EPYC, Intel Xeon).", "r²SCAN+rVV10 single point on a slab, with a search for lower electronic states, 2 runs (87 to 100 atoms): 89 to 154 s each on 16 vCPUs (AMD EPYC).", "optB88-vdW single point on a slab, with a search for lower electronic states, 2 runs (87 to 100 atoms): 48 to 76 s each on 16 vCPUs (AMD EPYC, Intel Xeon).", "RPBE single point on a slab, with a search for lower electronic states, 2 runs (87 to 100 atoms): 24 to 53 s each on 16 vCPUs (AMD EPYC, Intel Xeon).", "rev-vdW-DF2 force constants of an adsorbate by finite differences in the DFT code, 3 runs (100 atoms): 418 to 651 s each on 16 vCPUs (AMD EPYC, Intel Xeon)."]}